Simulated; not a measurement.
{"formula": "RhSiTe", "space_group": "P2_1/c", "property": "surface energy and band edges", "of": {"face": "(0 0 1)", "termination": "Te, with Si at 0.11 Å beneath it as cut"}, "method": {"name": "r²SCAN on a slab, with HSE06 for the band edges that are marked so", "program": "dft", "known_error": "In our tests on ten faces, ionisation energies were on average 0.4 eV off in HSE06 and 0.8 in r²SCAN, and up to 1.1 and 1.7 too low (MgO), and seven faces' affinities 0.3 and 0.4 eV off on average, and up to 0.9 and 1.2; the surface energy is untested."}, "notes": ["The band edges given are the crystal's own.", "The surface stress is rough: in our test on one face of a metal, it went from 0.8 to 1.9 N/m with the mesh and the thickness.", "The cut breaks 5.0 Rh–Si (2.38 Å), 5.0 Rh–Te (2.69 Å) and 2.5 Rh–Rh (2.89 Å) bonds per nm², for the two new faces together.", "The slab is bare and stoichiometric. A learned potential (PET-OMat) chose its cut and starting positions, from which r²SCAN relaxed it, with its middle held. A reconstruction may have been missed.", "The values leave out spin–orbit coupling."], "caution": "Some of these results are doubtful; see the notes after them.", "values": {"surface_energy_J_per_m2": 0.98, "ionisation_energy_eV": 5.13, "electron_affinity_eV": 4.46, "ionisation_energy_hse06_eV": 5.3, "electron_affinity_hse06_eV": 4.31, "work_function_eV": 4.7, "gap_at_face_eV": 0.0, "tensile_surface_stress_averaged_over_directions_N_per_m": 0.1, "outer_atoms_move_out_from_slab_middle_A": {"Te": 0.08}}, "structure": {"cell": {"a": 6.38, "b": 6.286, "c": 6.354, "beta": 114.82}, "sites": [["Rh", "4e", 0.2111, 0.0149, 0.2091], ["Si", "4e", 0.142, 0.1475, 0.8341], ["Te", "4e", 0.3395, 0.6193, 0.147]], "relaxed_in": "r²SCAN", "starting_structure": "a calculated one from the Alexandria database", "slab": {"atoms": 36, "thickness_A": 17.3, "surface_cell": {"a": 6.29, "b": 6.38, "gamma": 90.0}}}, "ground_state": {"method": "r²SCAN", "program": "dft", "energy_above_hull_meV_per_atom": 18, "magnetic_order": "none"}, "notes_on_the_results": {"notes": ["The face has states of its own at the Fermi level. Moments or a larger reconstruction could open a gap and lower the energy.", "The band edges in HSE06 rest on its gap for the crystal, of 0.98 eV. In our tests on eight semiconductors of Ru or Ir, HSE06's gaps were 0.3 eV wider than measured on average, and r²SCAN's were the nearer in six.", "HSE06 was run on a mesh that is coarse for a slab with no gap, so its band edges are less sure.", "The remaining notes are on the crystal's structure and ground state.", "Another structure of this formula, one built by analogy in space group Pbca, lies 8 meV per atom below the crystal.", "Without spin–orbit coupling, a narrow gap in r²SCAN of a compound of Sb, Te, Hg or Tl can be too wide as well as too narrow."]}, "run_times": {"this_property": ["The learned potential PET-OMat, first guess at the structure, which DFT may not use (12 atoms): 7 s on 4 vCPUs (AMD EPYC).", "The learned potential PET-OMat, screening and relaxations of candidate slabs, 3 runs (at most 128 atoms): from 36 s (1 face) to 2.6 min (13 faces) on 16 vCPUs (Intel Xeon), summing to 4.0 min.", "r²SCAN relaxation in a fixed cell, 7 runs (cell with vacuum): from 20 s (24 atoms, 16 k-points, 5 steps) to 67 s (36 atoms, 36 k-points, 5 steps) on 16 vCPUs (AMD EPYC), summing to 4.0 min.", "r²SCAN single point, 8 runs: from 11 s (24 atoms, 25 k-points, cell with vacuum) to 82 s (36 atoms, 81 k-points, cell with vacuum) on 16 vCPUs (AMD EPYC), summing to 4.2 min.", "r²SCAN single point, 4 runs: from 16 s (12 atoms, 150 k-points) to 26 s (24 atoms, 9 k-points, cell with vacuum) on 4 vCPUs (Intel Xeon), summing to 79 s.", "r²SCAN single point with band energies, 2 runs (36 atoms, 25 k-points, cell with vacuum): 38 s (bands at 16 k-points) and 55 s (bands at 20 k-points) on 16 vCPUs (AMD EPYC).", "r²SCAN single point with band energies, 2 runs (12 atoms, bands at 1 k-point): 13 s (72 k-points) and 15 s (96 k-points) on 4 vCPUs.", "HSE06 single point with band energies (12 atoms, 72 k-points, bands at 8 k-points): 42 s on 16 vCPUs (AMD EPYC).", "HSE06 single point (12 atoms, 72 k-points): 75 s on 16 vCPUs (AMD EPYC).", "HSE06 single point, 3 runs (24 atoms, cell with vacuum): from 49 s (9 k-points) to 3.0 min (16 k-points) on 16 vCPUs (AMD EPYC), summing to 5.4 min.", "Together these used 5.8 vCPU-hours.", "These runs were for 3 cuts of its faces together."]}}